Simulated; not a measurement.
{"material": "amorphous Si₆₂B₂₈Ca₁₀ oxynitride with 58% N", "family": "silicate glasses and oxynitrides", "design": {"base": "Si", "second": "Ca", "second_percent": 10, "third": "B", "third_percent": 28, "fourth": null, "fourth_percent": 0, "nitrogen": 58}, "nominal_atomic_percent": {"B": 11.84, "Ca": 4.23, "N": 33.47, "O": 24.24, "Si": 26.22}, "method": "One cell of this glass, which learned potentials quenched from the melt and DFT then relaxed. One cell's values scatter about the glass's. Springs kept the hot anions from pairing. So fast a quench leaves more disorder than a real glass has, and the composition may really crystallise or unmix. VASP then calculated the cells in r²SCAN+rVV10 at one k-point, without spin. A cell counts as relaxed if no force is over 0.15 eV/Å. A learned potential proposes how the ions follow a strain or a field, and directions in which it slides are pinned. That can leave one cell's modulus a fifth too high. The moduli are Voigt's averages, an upper bound. Neighbours are counted within 1.32 times the cation's usual distance to its three nearest anions, and their means are over the cations. The mean bond length averages each kind of bond's median. The formation energy is from the elements' crystals and molecules, whose runs had their own cutoff and k-meshes, with no correction. The electrons' responses are plain r²SCAN's. The spectrum is of independent electrons on a finer mesh, with the empty bands raised by HSE06's shift. Tauc's line is fitted where α is 30,000 to 200,000 per cm, and no gap is given where it ends well below the cells' lowest transitions. The index is at 633 nm, from ε∞ in a finite field, with that spectrum's dispersion.", "check_against_measurements": {"summary": "Against measurements on dense films and bulk glasses of oxides and oxynitrides, this method's mean error, and its root-mean-square error in a change, were: density 1% low and 5% (45 cases); Young's modulus 18% low and 21% (29 cases); index 1% high and 3% (34 cases); dielectric constant κ 3% low and 37% (76 cases); Tauc gap 13% low and 23% (31 cases, and 1 with no value). Over amorphous materials of all sorts, they were 1% high and 2% for 50 bond lengths, and 1% high and 13% for 53 coordination numbers. No formation energy or thermal conductivity was compared.", "properties": {"density": {"bar": "met", "least_change_taken_as_resolved": "12%"}, "Young's modulus": {"bar": "missed, with an error in a change of 21% (23% among films), against a bar of 11% and 64% for predicting no change", "least_change_taken_as_resolved": "26%"}, "refractive index": {"bar": "missed, with an error in a change of 4.1% among films, against a bar of 3.5% and 19% for predicting no change", "least_change_taken_as_resolved": "7%"}, "dielectric constant κ": {"bar": "missed, with an error in a change of 37% (45% among films), against a bar of 15% and 90% for predicting no change", "least_change_taken_as_resolved": "57%"}, "Tauc gap": {"bar": "missed, with an error in a change of 23%, against a bar of 9% and 39% for predicting no change", "least_change_taken_as_resolved": "26%"}, "mean bond length": {"bar": "missed, with an error in a change of 2.7% among films, against a bar of 2% and 22% for predicting no change", "least_change_taken_as_resolved": "4%"}, "mean coordination number": {"bar": "missed, with an error in a change of 13% (15% among films), against a bar of 10% and 69% for predicting no change", "least_change_taken_as_resolved": "17%"}}}, "caution": "Some of these results are doubtful; see the notes after them.", "atoms_in_the_cell": {"B": 12, "Ca": 4, "N": 34, "O": 25, "Si": 27}, "density_g_per_cm3": 2.591, "youngs_modulus_gpa": 129.656, "mean_coordination": 3.93, "mean_bond_length_angstrom": 1.762, "formation_energy_ev_per_atom": -1.776, "static_dielectric_constant": 7.046, "refractive_index": 1.789, "tauc_gap_ev": 4.534, "bulk_modulus_gpa": 91.236, "shear_modulus_gpa": 51.323, "electronic_dielectric_constant": 3.125, "hse06_gap_between_levels_at_gamma_ev": 4.678, "failures": [], "structure_from_the_learned_potential": {"cubic_cell_side_angstrom": 10.739, "positions_angstrom": {"B": [[9.871, 2.018, 4.067], [9.962, 5.842, 5.563], [4.549, 7.411, 0.079], [7.506, 9.145, 0.767], [7.122, 1.267, 7.95], [7.3, 0.769, 10.23], [0.673, 7.781, 5.9], [3.432, 9.004, 1.738], [3.068, 4.439, 6.191], [4.991, 5.023, 7.736], [5.429, 3.764, 9.783], [9.07, 1.948, 9.045]], "Ca": [[8.584, 8.222, 6.561], [4.926, 9.982, 9.479], [8.133, 4.649, 7.588], [8.484, 6.903, 1.939]], "N": [[0.217, 5.106, 4.781], [2.532, 5.239, 3.056], [4.633, 10.193, 5.672], [8.316, 8.255, 0.083], [4.375, 2.79, 9.52], [8.331, 2.098, 7.797], [1.234, 4.393, 9.498], [8.523, 1.58, 10.346], [6.328, 8.965, 7.659], [2.927, 3.338, 1.086], [4.505, 9.881, 2.826], [4.015, 4.127, 7.225], [2.976, 1.92, 3.387], [7.749, 6.784, 8.416], [6.746, 9.109, 4.887], [9.807, 0.004, 6.449], [2.293, 3.415, 5.567], [0.391, 2.25, 4.634], [6.965, 8.845, 2.117], [8.633, 2.119, 4.877], [2.061, 0.549, 5.891], [2.489, 10.21, 1.511], [10.464, 2.12, 9.247], [0.979, 7.599, 4.425], [5.726, 3.689, 0.431], [1.346, 5.775, 0.769], [7.128, 0.396, 3.148], [6.485, 0.889, 9.073], [4.353, 7.615, 4.563], [2.791, 5.8, 5.788], [6.908, 10.443, 0.414], [4.749, 1.146, 1.346], [1.005, 8.873, 6.767], [5.2, 6.345, 7.2]], "O": [[0.091, 0.492, 0.804], [4.277, 1.442, 7.132], [6.85, 5.626, 2.065], [0.002, 3.701, 7.096], [3.206, 9.936, 8.072], [9.891, 6.218, 9.935], [4.255, 8.67, 0.574], [5.298, 7.434, 9.669], [1.071, 9.401, 9.957], [9.178, 8.699, 3.742], [2.739, 7.851, 2.207], [8.667, 5.654, 5.667], [0.52, 10.147, 4.242], [9.852, 8.446, 8.561], [1.408, 7.124, 8.888], [7.212, 3.085, 2.604], [4.014, 6.278, 0.639], [0.235, 8.82, 1.85], [0.17, 3.119, 0.926], [10.515, 6.852, 6.405], [7.037, 0.637, 6.603], [9.491, 1.779, 2.77], [2.103, 2.316, 8.132], [5.883, 4.597, 8.75], [4.851, 3.936, 2.937]], "Si": [[3.682, 2.629, 8.019], [3.457, 0.046, 6.759], [0.776, 6.003, 9.883], [0.752, 8.596, 8.543], [0.602, 10.369, 5.903], [0.775, 3.145, 8.461], [7.897, 1.86, 3.312], [6.195, 7.415, 8.264], [7.666, 9.477, 3.507], [6.203, 4.214, 1.995], [6.01, 10.584, 1.891], [10.176, 1.82, 0.209], [1.688, 5.976, 4.389], [6.174, 9.904, 6.322], [4.18, 6.763, 5.887], [4.387, 2.566, 0.471], [8.853, 7.474, 9.495], [2.067, 1.86, 4.819], [3.273, 3.631, 2.77], [2.703, 6.326, 1.669], [0.984, 9.9, 0.787], [1.465, 4.026, 0.457], [0.591, 3.662, 5.549], [8.712, 1.209, 6.31], [0.127, 8.797, 3.478], [3.483, 0.575, 2.367], [4.945, 9.131, 4.366]]}}, "structure_relaxed_by_dft": {"cubic_cell_side_angstrom": 10.724, "positions_angstrom": {"B": [[9.865, 2.005, 4.027], [9.934, 5.808, 5.583], [4.545, 7.404, 0.077], [7.519, 9.073, 0.774], [7.094, 1.293, 7.959], [7.292, 0.742, 10.223], [0.655, 7.769, 5.892], [3.425, 8.994, 1.742], [3.071, 4.426, 6.173], [5.004, 5.017, 7.714], [5.437, 3.777, 9.766], [9.054, 1.949, 9.053]], "Ca": [[8.592, 8.301, 6.598], [4.889, 9.993, 9.474], [8.265, 4.715, 7.761], [8.443, 6.892, 2.042]], "N": [[0.206, 5.103, 4.776], [2.493, 5.224, 3.028], [4.59, 10.152, 5.663], [8.376, 8.17, 0.151], [4.373, 2.813, 9.501], [8.316, 2.097, 7.802], [1.269, 4.38, 9.453], [8.505, 1.577, 10.364], [6.289, 8.999, 7.672], [2.906, 3.326, 1.071], [4.513, 9.865, 2.815], [4.034, 4.105, 7.194], [2.987, 1.912, 3.375], [7.739, 6.847, 8.392], [6.731, 9.126, 4.889], [9.761, 10.724, 6.442], [2.289, 3.413, 5.536], [0.392, 2.241, 4.601], [6.967, 8.799, 2.133], [8.625, 2.087, 4.84], [2.044, 0.547, 5.886], [2.487, 10.194, 1.524], [10.446, 2.129, 9.256], [0.976, 7.59, 4.419], [5.722, 3.692, 0.433], [1.338, 5.792, 0.727], [7.136, 0.385, 3.107], [6.458, 0.909, 9.082], [4.369, 7.577, 4.512], [2.79, 5.791, 5.774], [6.898, 10.358, 0.381], [4.75, 1.136, 1.313], [0.978, 8.873, 6.744], [5.179, 6.353, 7.194]], "O": [[0.115, 0.514, 0.811], [4.274, 1.369, 7.178], [6.808, 5.635, 2.101], [0.009, 3.675, 7.083], [3.133, 9.863, 8.062], [9.891, 6.146, 9.753], [4.247, 8.664, 0.572], [5.296, 7.434, 9.657], [1.095, 9.386, 9.97], [9.168, 8.695, 3.762], [2.734, 7.837, 2.211], [8.657, 5.546, 5.749], [0.501, 10.151, 4.232], [9.873, 8.468, 8.581], [1.454, 7.133, 8.848], [7.176, 3.085, 2.605], [4.007, 6.267, 0.634], [0.23, 8.818, 1.853], [0.148, 3.165, 0.923], [10.475, 6.848, 6.4], [7.005, 0.659, 6.594], [9.467, 1.799, 2.714], [2.112, 2.284, 8.119], [5.905, 4.605, 8.732], [4.817, 3.933, 2.918]], "Si": [[3.693, 2.612, 8.001], [3.416, 0.006, 6.754], [0.804, 5.989, 9.806], [0.798, 8.617, 8.529], [0.579, 10.369, 5.893], [0.785, 3.118, 8.445], [7.88, 1.856, 3.285], [6.172, 7.432, 8.245], [7.655, 9.465, 3.508], [6.175, 4.217, 1.998], [6.013, 10.54, 1.863], [10.143, 1.836, 0.246], [1.683, 5.966, 4.38], [6.14, 9.917, 6.321], [4.189, 6.745, 5.852], [4.383, 2.574, 0.461], [8.868, 7.471, 9.482], [2.067, 1.851, 4.803], [3.24, 3.622, 2.759], [2.685, 6.322, 1.651], [0.982, 9.894, 0.802], [1.46, 4.039, 0.439], [0.582, 3.651, 5.524], [8.683, 1.228, 6.303], [0.13, 8.787, 3.48], [3.493, 0.574, 2.351], [4.948, 9.104, 4.357]]}}, "notes_on_the_results": {"known_limit": "Over the 6 cells of amorphous Si₆₂B₂₈Ca₁₀ oxynitride with 58% N, 7 of the 72 B atoms have only two neighbours. The learned potential's fast quench often leaves such atoms, so boron's coordination here, and the properties that depend on it, needn't be a real glass's."}, "run_times": ["melt and quench on the learned potential PET-MAD-S 1.6 (with VASP's single points, to correct its pressure), 6 runs (101 to 102 atoms): 5,430 to 7,008 s each on 4 vCPUs (AMD EPYC).", "r²SCAN+rVV10 relaxation in VASP, 6 runs (101 to 102 atoms): 350 to 655 s each on 16 vCPUs (AMD EPYC, Intel Xeon).", "r²SCAN response to a field in VASP, 4 runs (101 to 102 atoms): 1,300 to 1,576 s each on 16 vCPUs (AMD EPYC, Intel Xeon).", "r²SCAN+rVV10 force constants in VASP, 4 runs (101 to 102 atoms): 438 to 609 s each on 16 vCPUs (AMD EPYC, Intel Xeon).", "r²SCAN+rVV10 elastic constants in VASP, 6 runs (101 to 102 atoms): 497 to 1,088 s each on 16 vCPUs (AMD EPYC, Intel Xeon).", "HSE06 levels in VASP, 4 runs (101 to 102 atoms): 98 to 157 s each on 16 vCPUs (AMD EPYC).", "r²SCAN optical spectrum in VASP, 4 runs (101 to 102 atoms): 353 to 1,262 s each on 16 vCPUs (AMD EPYC, Intel Xeon)."]}